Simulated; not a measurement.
{"formula": "Bi3CoO7", "space_group": "Ama2", "property": "lattice thermal conductivity", "of": {"temperature_K": 600}, "method": {"name": "the phonons' Boltzmann equation with three-phonon, four-phonon and isotope scattering, and wave-like tunnelling between branches, on forces from r²SCAN+U", "program": "The DFT code, phono3py 4.13 and FourPhonon 1.3, with our own scripts for the force constants", "known_error": "In our test of r²SCAN near 300 K on 7 crystals with such strongly damped phonons, it was typically a factor of 1.4 from the measured value, and mostly too low."}, "notes": ["The crystal is taken as perfectly ordered, and any mixing of its elements on one kind of site, as in a solid solution, would usually lower the conductivity, and greatly if their masses differ widely.", "The conductivity is a mean over directions, for the perfect lattice as it is at 0 K, whether or not that survives to this temperature.", "The force constants were fitted to the forces in 70 randomly displaced supercells, with Born charges found by perturbation theory with r²SCAN+U.", "The strongest bonds set the cubic forces' share, which says little of a loosely held atom.", "The carriers' medians are weighted by the heat that each mode carries, and that of the free path needn't be the product of the other two. These medians follow whichever modes still carry the heat, so more scattering can raise them.", "Branches are counted from the lowest at each wavevector.", "The phonons' mesh has 250 wavevectors, and a listed mode's share of the heat is that of all its equivalent wavevectors together. The modes nearest Γ also stand for the longer waves that the mesh misses, so their shares, and those of the lowest frequencies, depend on the mesh.", "Tunnelling between branches is in the conductivity, and is left out of the shares of the heat and of the medians.", "An element's sites are numbered in the order in which the structure lists them.", "Wavevectors q are in the reciprocal axes of the conventional cell.", "The vibrations are calculated without spin–orbit coupling, which can shift them with such heavy atoms.", "The remaining notes are on the crystal's structure and ground state.", "In a compound of low-spin Fe, Co or Ni without moments, the gap in r²SCAN+U can be too wide as well as too narrow."], "caution": "Some of these results are doubtful; see the notes after them.", "structure": {"cell": {"a": 7.413, "b": 10.132, "c": 7.723}, "sites": [["Bi", "4a", 0, 0, 0], ["Bi", "4b", 0.25, 0.2004, 0.3363], ["Bi", "4b", 0.25, 0.2466, 0.7947], ["Co", "4a", 0, 0, 0.5805], ["O", "4b", 0.25, 0.067, 0.5838], ["O", "4b", 0.25, 0.1338, 0.0168], ["O", "4b", 0.25, 0.3429, 0.555], ["O", "8c", 0.028, 0.3734, 0.2616], ["O", "8c", 0.0433, 0.3724, 0.8919]], "relaxed_in": "r²SCAN+U (U = 2.3 eV on Co)", "starting_structure": "a calculated one from the Alexandria database"}, "values": {"conductivity_W_per_m_K": 1.4, "conductivity_by_axis_W_per_m_K": {"a": 1.7, "b": 1.3, "c": 1.1}, "isotopically_pure_conductivity_W_per_m_K": 1.4, "conductivity_in_100_nm_grains_W_per_m_K": 1.3, "conductivity_by_axis_within_one_100_nm_grain_W_per_m_K": {"a": 1.6, "b": 1.2, "c": 0.97}, "frequency_below_which_heat_is_carried_in_100_nm_grains_cm-1": {"50%": 46, "90%": 247}, "percent_of_heat_by_the_lowest_three_branches_in_100_nm_grains": 65, "lattice_thermal_diffusivity_mm2_per_s": 0.46, "isochoric_heat_capacity_MJ_per_m3_K": 2.97, "heat_carriers": {"median_free_path_nm": 11, "median_speed_km_per_s": 2.1, "median_lifetime_ps": 4.5, "percent_of_heat_capacity_that_carries_half_the_heat": 0.53}, "frequency_below_which_heat_is_carried_cm-1": {"50%": 43, "90%": 209}, "percent_of_heat_by_frequency_cm-1": {"0 to 50": 62, "50 to 100": 18, "100 to 150": 6, "150 to 200": 4, "200 to 250": 2, "250 to 300": 2, "300 to 350": 2, "350 to 400": 1, "over 400": 4}, "percent_of_heat_by_branch": {"1": 23, "2": 28, "3": 19, "4": 1, "5": 1, "6": 1, "7 to 66": 28}, "modes_that_carry_the_most_heat": [{"branch": 2, "at": "q = (1/5, 1/5, 0)", "equivalent_wavevectors": 4, "frequency_cm-1": 29, "speed_km_per_s": 2.3, "lifetime_ps": 16, "percent_of_heat": 4.2}, {"branch": 3, "at": "q = (0, 1/5, 0)", "equivalent_wavevectors": 2, "frequency_cm-1": 30, "speed_km_per_s": 4.4, "lifetime_ps": 11, "percent_of_heat": 4.2}, {"branch": 3, "at": "q = (0, 0, 1/5)", "equivalent_wavevectors": 2, "frequency_cm-1": 39, "speed_km_per_s": 3.8, "lifetime_ps": 7.9, "percent_of_heat": 3.4}, {"branch": 2, "at": "q = (0, 1/5, 1/5)", "equivalent_wavevectors": 4, "frequency_cm-1": 28, "speed_km_per_s": 2.1, "lifetime_ps": 16, "percent_of_heat": 3.3}, {"branch": 3, "at": "q = (1/5, 0, 0)", "equivalent_wavevectors": 2, "frequency_cm-1": 44, "speed_km_per_s": 4.3, "lifetime_ps": 5.1, "percent_of_heat": 3.0}, {"branch": 2, "at": "q = (1/5, 1/5, 1/5)", "equivalent_wavevectors": 8, "frequency_cm-1": 36, "speed_km_per_s": 2.1, "lifetime_ps": 7.5, "percent_of_heat": 2.9}, {"branch": 1, "at": "q = (1/5, 0, 0)", "equivalent_wavevectors": 2, "frequency_cm-1": 21, "speed_km_per_s": 2.3, "lifetime_ps": 18, "percent_of_heat": 2.9}, {"branch": 1, "at": "q = (1/5, 1/5, 0)", "equivalent_wavevectors": 4, "frequency_cm-1": 26, "speed_km_per_s": 2.2, "lifetime_ps": 11, "percent_of_heat": 2.6}], "heat_capacity_weighted_anharmonic_linewidth_percent_of_frequency": 7.6, "cubic_forces_at_classical_thermal_displacements_percent_of_harmonic": 21, "four_phonon_percent_of_heat_carrying_phonons_scattering": 12, "tunnelling_percent_of_conductivity": 44}, "ground_state": {"method": "r²SCAN+U", "program": "dft", "energy_above_hull_meV_per_atom": 86, "magnetic_order": "none"}, "notes_on_the_results": {"notes": ["The conductivity would be 7% higher without four-phonon scattering, and unchanged in the relaxation-time approximation.", "Our own correction for the longest sound waves, which phono3py's mesh samples poorly, gives 10% of the conductivity.", "The grains' walls are taken to scatter every phonon. The conductivity in grains includes 0.61 W/(m K) of tunnelling, which was calculated again with the walls' scattering added to the modes' widths. The values by axis within one grain include tunnelling.", "Tunnelling isn't calculated again for the mean values without four-phonon scattering and with one isotope of each element, but is held at 0.61 W/(m K).", "By the fitted force constants, the lowest optical mode at Γ is 59 cm⁻¹, moving the atoms mostly along a, with 98% of its kinetic energy on Bi (59% on Bi2 and 38% on Bi3); and the lowest mode of the waves that double the cell, at q = (0, 1/2, 1/2), is 43 cm⁻¹, with 88% of its kinetic energy on Bi (49% on Bi1 and 28% on Bi2). A mode can be low because its atoms are heavy, so these shares needn't show which atom is held most loosely.", "At 600 K its phonons are strongly damped. Heat then also shifts their frequencies, which is left out, and can change the value by a third or more.", "A separate calculation of its harmonic spectrum, by frozen waves, found no imaginary mode at its own wavevectors.", "The remaining notes are on the crystal's structure and ground state.", "The crystal's relaxation moved far from the starting structure.", "The crystal's relaxation began in space group C222_1 with 22 atoms in the primitive cell, and didn't keep that symmetry."]}, "run_times": {"this_property": ["Drawing of randomly displaced supercells: 3 s on 4 vCPUs (AMD EPYC).", "r²SCAN+U single point, 74 runs: from 12 s (66 atoms, 2×2×2 k-mesh) to 88 s (110 atoms, 18 k-points) on 16 vCPUs (AMD EPYC), summing to 35 min.", "r²SCAN+U DFPT permittivity and Born charges with their ground state (22 atoms, 144 k-points, further k-points of its own for the field's response): 4.7 min on 16 vCPUs (AMD EPYC).", "phono3py and FourPhonon, phonon Boltzmann transport with three-phonon scattering and randomly sampled four-phonon processes, after a fit of force constants to given forces (22 atoms, 250 three-phonon q-points): 5.7 min on 16 vCPUs (AMD EPYC).", "Together these used 12 vCPU-hours."]}}